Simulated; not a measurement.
{"material": "amorphous SiO₂/largely crystalline HfO₂ with an oxide layer of 75% Sr and 25% Sc", "family": "dipole layers between amorphous silica and largely crystalline hafnia", "design": {"dopant": "Sc", "codopant": "Sr", "share": 75}, "added_cations_1e14_per_cm2": {"Sc": 1.81, "Sr": 5.44}, "method": "Learned potentials made this structure. NEP89 quenched the two films, and PET-MAD relaxed them, and then, with every mass set to 25 u, melted the middle of the stack at 5000 K, held it at 3200 K for 4.5 ps, cooled it to 1400 K in 9 ps and then to 100 K, and relaxed it. r²SCAN at 500 eV (PAW, Γ point, dipole correction) then relaxed it for up to 12 steps, towards 0.12 eV/Å. Atoms tagged 0 stayed where the potentials put them, and those tagged 2 moved as one body. The undoped stacks' and crystalline oxides' values were calculated beforehand in the DFT code, with the same PAW files. A threshold shift is the vacuum step of a blank, which is the same stack with a layer of HfO₂, less this stack's.", "check_against_measurements": "This method missed its check: for six elements, differences between mean shifts were 0.32 V off, where 0.25 was allowed and predicting no change gives 0.44. That supports a large change's direction, and not its size. The other quantities are unchecked. Measured with Sc alone, in other stacks: −0.05 V for a whole film of its oxide, with fixed charge taken out (Adachi et al., ECS Transactions 11(4), 157, 2007). Measured with Sr alone, in other stacks: the most negative of five caps of unknown dose (Kirsch et al., Applied Physics Letters, 2008), whose shifts were 0.25 to 0.6 V in size (Sivasubramani et al., VLSI Symposium 2007).", "limits": "There is no silicon channel, gate metal or fixed charge, and the layer was put at the interface by hand. The potentials have no explicit long-range electrostatics. PET-MAD's energies favour large dipoles more than r²SCAN's do, so it probably exaggerates differences between layers. The slab's free faces can set its gap. The melt's height is fixed by an assumed volume for each oxide, which the added thickness mostly repeats.", "note": "This is one small glass. Its step scatters from glass to glass by 0.6 to 1.2 V, depending on the layer, so only the mean of many is a prediction. A state's shares are as the DFT code divides it among the atoms, and another division would give other shares.", "zero_of_the_shifts": "The blank only adds HfO₂ to HfO₂, which should shift nothing, yet its vacuum step lies 0.26 ± 0.05 V from that of the stack with no layer, for an unknown cause. So the zero of these shifts is unsure by about that much, and those from the blank were mostly more negative than the measured ones.", "threshold_shift_of_all_cells_V": {"mean": -0.955, "standard_error": 0.077, "cells": 127, "mean_from_the_stack_with_no_layer": -0.691}, "r2SCAN": {"vacuum_step_hafnia_less_silica_eV": -1.407, "slab_gap_eV": 3.488, "highest_filled_state_shares": {"O": 0.95, "Si": 0.02, "Hf": 0.0, "Sr": 0.02, "Sc": 0.0}, "lowest_empty_state_shares": {"O": 0.39, "Si": 0.0, "Hf": 0.61, "Sr": 0.0, "Sc": 0.0}, "threshold_shift_V": 0.317, "largest_force_left_eV_per_angstrom": 0.12, "dopants": {"Sc": {"effective_coordination_number": 4.74, "oxygen_bond_angstrom": 2.062, "share_of_its_oxygens_on_Si": 0.11, "share_of_its_oxygens_on_Hf": 0.67}, "Sr": {"effective_coordination_number": 5.16, "oxygen_bond_angstrom": 2.556, "share_of_its_oxygens_on_Si": 0.61, "share_of_its_oxygens_on_Hf": 0.3}}, "Si_O_Si_bridges": 44, "oxygens_on_one_Si": 8, "O_O_bonds": 0}, "structure_from_the_learned_potentials": {"cell_angstrom": [10.5, 10.5, 29.0], "elements": "O O O Si O O Si Si O O O O O O Si O O Si Si O O O Si O O Si Si Si Si O O O Si Si O O O O O O O O O Si O Si O O O O O O Si Si Si O Si O Si O Si O O Si O Si Si O O O O O O O Hf Hf O O O Hf O O O Hf O Hf Hf O O O O Hf O Hf O O Hf O Hf O Hf O O Hf O Hf O O O O O O Hf O O O O Hf Hf Hf O O O O O Hf O Hf O O O Hf Hf Hf O O Hf O Hf O O O O O O Sr Sc O Sr Sr O O O Sr O O Sr Sr Sc O O", "tags": "01010100010011000111100111110000001010000111001100110011100000001111001121211112211112222111111121111222212212222111221122211112121121122122112111111111111111111", "positions_angstrom": [[1.491, 1.993, 8.902], [2.183, 4.29, 10.261], [9.067, 2.102, 5.396], [4.86, 9.029, 11.865], [9.126, 8.83, 7.553], [4.378, 8.044, 12.996], [10.117, 4.784, 8.277], [3.852, 3.66, 6.565], [1.049, 8.034, 7.62], [4.895, 8.478, 10.338], [8.272, 7.332, 5.553], [5.706, 0.946, 8.123], [7.358, 2.212, 9.737], [0.27, 10.165, 9.097], [5.2, 6.271, 7.179], [8.322, 10.027, 5.358], [3.523, 3.583, 8.125], [0.638, 1.005, 9.912], [0.777, 4.605, 11.074], [8.312, 3.646, 11.797], [0.08, 10.336, 13.985], [2.605, 4.09, 5.652], [10.39, 8.672, 8.556], [1.622, 0.678, 11.166], [0.953, 6.145, 11.63], [8.362, 2.27, 11.021], [7.693, 10.072, 11.501], [7.504, 4.11, 13.207], [1.323, 4.971, 6.027], [8.034, 4.657, 5.75], [4.728, 7.453, 6.173], [4.507, 6.543, 8.627], [7.152, 0.854, 8.874], [3.943, 8.838, 6.469], [2.475, 7.659, 10.136], [4.949, 4.838, 6.475], [10.15, 4.649, 9.875], [9.481, 3.463, 7.573], [6.614, 1.457, 5.677], [8.233, 0.871, 7.655], [0.058, 4.29, 5.287], [7.42, 10.106, 9.888], [0.744, 3.804, 12.426], [3.835, 7.877, 9.287], [1.112, 4.947, 7.655], [1.286, 8.006, 6.008], [9.813, 1.738, 10.488], [3.599, 2.229, 10.552], [4.82, 10.1, 6.042], [6.773, 6.34, 7.44], [5.903, 4.004, 12.943], [8.994, 9.282, 11.973], [9.26, 3.594, 5.956], [5.319, 1.043, 6.532], [2.708, 3.005, 9.395], [6.445, 9.342, 12.24], [3.05, 1.204, 11.743], [9.29, 6.03, 7.638], [9.034, 8.709, 5.929], [0.013, 8.662, 5.279], [8.076, 6.075, 6.556], [2.578, 8.879, 5.619], [1.52, 6.485, 5.53], [8.101, 0.973, 6.032], [4.101, 10.468, 11.877], [1.074, 7.598, 10.946], [10.152, 9.059, 13.149], [10.341, 7.76, 9.888], [3.565, 8.89, 8.048], [4.25, 2.17, 6.136], [3.065, 1.886, 13.205], [7.76, 1.104, 12.04], [6.848, 5.272, 23.014], [7.987, 2.022, 17.807], [4.135, 5.509, 23.114], [4.509, 8.898, 19.391], [0.338, 1.398, 17.609], [3.253, 9.238, 21.028], [10.011, 3.464, 18.967], [4.252, 1.607, 23.154], [8.159, 0.158, 23.156], [2.914, 8.581, 18.179], [7.553, 3.98, 19.962], [9.404, 8.719, 19.355], [5.433, 1.892, 17.439], [6.917, 7.2, 22.328], [1.353, 3.465, 21.545], [5.214, 7.222, 23.547], [10.433, 3.39, 23.133], [8.442, 10.2, 18.439], [2.625, 0.563, 19.422], [1.121, 3.682, 17.717], [3.929, 3.576, 15.094], [1.582, 10.283, 17.81], [8.216, 1.222, 20.792], [5.205, 4.928, 17.712], [9.51, 8.98, 22.949], [2.435, 3.622, 19.722], [3.929, 5.159, 19.364], [8.167, 7.271, 18.662], [9.513, 1.459, 19.158], [7.976, 7.958, 23.721], [8.262, 6.082, 21.183], [9.126, 5.009, 22.708], [5.643, 1.856, 21.721], [3.977, 1.909, 18.893], [2.666, 2.016, 22.072], [4.846, 5.296, 21.299], [0.357, 8.619, 17.701], [2.281, 4.922, 22.551], [2.93, 10.398, 23.313], [8.435, 8.913, 21.239], [6.337, 3.778, 21.566], [7.774, 5.091, 17.636], [2.496, 6.471, 20.102], [0.228, 10.235, 19.785], [10.209, 6.669, 23.194], [4.125, 8.836, 22.783], [6.381, 6.752, 17.658], [6.718, 0.23, 17.5], [4.583, 3.557, 23.628], [5.443, 10.417, 23.274], [7.97, 3.196, 22.612], [0.141, 5.577, 17.786], [0.062, 7.099, 19.895], [9.121, 5.421, 19.291], [5.117, 3.383, 19.7], [9.337, 1.701, 22.491], [7.093, 0.191, 15.625], [0.158, 0.252, 23.101], [5.074, 6.931, 19.24], [6.687, 3.508, 18.186], [6.779, 0.016, 21.648], [1.478, 7.01, 18.383], [0.869, 3.35, 15.76], [2.829, 7.25, 23.009], [1.639, 0.12, 21.58], [2.595, 6.196, 14.741], [1.245, 6.727, 21.802], [5.75, 8.671, 21.38], [0.262, 1.818, 20.997], [10.479, 4.957, 21.116], [0.787, 8.696, 21.917], [5.42, 0.253, 19.53], [8.102, 5.546, 13.582], [0.032, 5.437, 14.225], [3.93, 5.403, 15.908], [5.626, 6.725, 15.844], [5.772, 1.884, 14.264], [2.506, 8.611, 14.409], [2.669, 5.432, 17.663], [9.742, 7.801, 14.046], [7.882, 3.006, 14.356], [3.553, 4.464, 12.765], [2.439, 0.174, 16.056], [2.831, 2.545, 17.401], [9.348, 1.429, 15.334], [7.097, 7.581, 14.048], [2.504, 2.191, 15.333], [1.006, 8.614, 12.205], [5.925, 8.847, 17.786]]}, "structure_after_r2SCAN": {"cell_angstrom": [10.5, 10.5, 29.0], "elements": "O O O Si O O Si Si O O O O O O Si O O Si Si O O O Si O O Si Si Si Si O O O Si Si O O O O O O O O O Si O Si O O O O O O Si Si Si O Si O Si O Si O O Si O Si Si O O O O O O O Hf Hf O O O Hf O O O Hf O Hf Hf O O O O Hf O Hf O O Hf O Hf O Hf O O Hf O Hf O O O O O O Hf O O O O Hf Hf Hf O O O O O Hf O Hf O O O Hf Hf Hf O O Hf O Hf O O O O O O Sr Sc O Sr Sr O O O Sr O O Sr Sr Sc O O", "tags": "01010100010011000111100111110000001010000111001100110011100000001111001121211112211112222111111121111222212212222111221122211112121121122122112111111111111111111", "positions_angstrom": [[1.491, 1.993, 8.902], [2.173, 4.264, 10.237], [9.067, 2.102, 5.396], [4.917, 8.984, 11.798], [9.126, 8.83, 7.553], [4.431, 8.027, 12.947], [10.117, 4.784, 8.277], [3.852, 3.66, 6.565], [1.049, 8.034, 7.62], [4.964, 8.415, 10.288], [8.272, 7.332, 5.553], [5.706, 0.946, 8.123], [7.347, 2.197, 9.763], [0.237, 10.178, 9.047], [5.2, 6.271, 7.179], [8.322, 10.027, 5.358], [3.523, 3.583, 8.125], [0.62, 0.997, 9.873], [0.76, 4.574, 11.044], [8.297, 3.608, 11.842], [0.092, 10.322, 13.898], [2.605, 4.09, 5.652], [10.39, 8.672, 8.556], [1.627, 0.579, 11.073], [0.967, 6.106, 11.592], [8.37, 2.256, 11.033], [7.738, 10.04, 11.467], [7.384, 4.081, 13.197], [1.323, 4.971, 6.027], [8.034, 4.657, 5.75], [4.728, 7.453, 6.173], [4.507, 6.543, 8.627], [7.152, 0.854, 8.874], [3.943, 8.838, 6.469], [2.5, 7.648, 10.134], [4.949, 4.838, 6.475], [10.123, 4.643, 9.868], [9.481, 3.463, 7.573], [6.614, 1.457, 5.677], [8.233, 0.871, 7.655], [0.058, 4.29, 5.287], [7.448, 10.095, 9.861], [0.699, 3.734, 12.363], [3.847, 7.872, 9.275], [1.112, 4.947, 7.655], [1.286, 8.006, 6.008], [9.819, 1.748, 10.467], [3.605, 2.18, 10.48], [4.82, 10.1, 6.042], [6.773, 6.34, 7.44], [5.82, 3.94, 12.81], [9.034, 9.234, 11.914], [9.26, 3.594, 5.956], [5.319, 1.043, 6.532], [2.704, 2.99, 9.372], [6.482, 9.324, 12.184], [3.061, 1.097, 11.611], [9.29, 6.03, 7.638], [9.034, 8.709, 5.929], [0.013, 8.662, 5.279], [8.076, 6.075, 6.556], [2.578, 8.879, 5.619], [1.52, 6.485, 5.53], [8.101, 0.973, 6.032], [4.157, 10.413, 11.72], [1.092, 7.561, 10.922], [10.184, 9.017, 13.102], [10.355, 7.749, 9.877], [3.565, 8.89, 8.048], [4.25, 2.17, 6.136], [3.046, 1.739, 13.069], [7.82, 1.058, 12.044], [6.717, 4.949, 22.656], [7.868, 1.702, 17.464], [4.005, 5.186, 22.755], [4.388, 8.58, 19.041], [0.232, 1.097, 17.279], [3.124, 8.924, 20.67], [9.877, 3.16, 18.618], [4.122, 1.284, 22.795], [8.029, -0.165, 22.797], [2.797, 8.272, 17.824], [7.418, 3.656, 19.601], [9.281, 8.407, 18.992], [5.325, 1.577, 17.038], [6.786, 6.877, 21.969], [1.223, 3.142, 21.186], [5.083, 6.899, 23.188], [10.303, 3.067, 22.775], [8.338, 9.89, 18.067], [2.5, 0.274, 19.095], [1.012, 3.418, 17.425], [3.806, 3.37, 14.883], [1.459, 9.983, 17.504], [8.086, 0.896, 20.434], [5.094, 4.636, 17.397], [9.379, 8.657, 22.59], [2.286, 3.351, 19.394], [3.801, 4.845, 19.031], [8.066, 6.962, 18.297], [9.395, 1.148, 18.812], [7.846, 7.635, 23.362], [8.132, 5.76, 20.824], [8.995, 4.686, 22.349], [5.512, 1.533, 21.362], [3.884, 1.577, 18.52], [2.536, 1.693, 21.713], [4.715, 4.974, 20.94], [0.238, 8.314, 17.356], [2.151, 4.599, 22.192], [2.8, 10.076, 22.954], [8.304, 8.59, 20.88], [6.207, 3.455, 21.207], [7.666, 4.772, 17.297], [2.374, 6.173, 19.763], [0.114, 9.917, 19.436], [10.078, 6.346, 22.835], [3.994, 8.513, 22.425], [6.271, 6.44, 17.357], [6.606, -0.09, 17.15], [4.452, 3.234, 23.27], [5.313, 10.094, 22.915], [7.84, 2.874, 22.254], [0.017, 5.292, 17.437], [-0.07, 6.79, 19.551], [9.0, 5.106, 18.949], [4.986, 3.049, 19.338], [9.206, 1.378, 22.132], [6.972, -0.162, 15.275], [0.027, -0.071, 22.742], [4.94, 6.624, 18.914], [6.575, 3.199, 17.814], [6.649, -0.306, 21.289], [1.354, 6.718, 18.053], [0.738, 3.103, 15.484], [2.698, 6.927, 22.651], [1.508, -0.203, 21.222], [2.502, 5.993, 14.512], [1.115, 6.404, 21.443], [5.62, 8.348, 21.022], [0.125, 1.504, 20.635], [10.345, 4.634, 20.755], [0.657, 8.373, 21.558], [5.298, -0.055, 19.154], [7.992, 5.507, 13.586], [-0.067, 5.331, 14.179], [3.848, 5.169, 15.658], [5.522, 6.486, 15.565], [5.631, 1.754, 14.091], [2.539, 8.386, 14.333], [2.549, 5.153, 17.345], [9.763, 7.758, 13.986], [7.667, 2.972, 14.369], [3.485, 4.37, 12.604], [2.45, -0.069, 15.847], [2.728, 2.31, 17.1], [9.217, 1.344, 15.112], [7.094, 7.629, 14.01], [2.375, 1.948, 15.07], [1.042, 8.576, 12.177], [5.825, 8.535, 17.466]]}, "run_times": ["melt and quench of 2 cells with the learned potential PET-MAD, 64 runs (161 atoms): 1,983 to 5,101 s each on 4 vCPUs (AMD EPYC, Intel Xeon).", "r²SCAN relaxation, 127 runs (161 atoms): 94 to 748 s each on 16 vCPUs (AMD EPYC, Intel Xeon).", "HSE06 single point, 4 runs (161 atoms): 388 to 964 s each on 16 vCPUs (AMD EPYC, Intel Xeon)."]}